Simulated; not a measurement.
{"formula": "Tl2SrTa2O7", "space_group": "C2/m", "property": "relaxed structure and formation energy", "method": {"name": "r²SCAN+rVV10", "program": "our DFT code", "known_error": "On layered crystals in our tests, it missed measured formation enthalpies by 0.08 eV per atom and volumes by 1.9% on average. Its competing phases and elements may have used any of our builds. Put on one zero, their energies agreed within 0.13 meV per atom in nine of ten, but about one magnetic run in fifty ended in another state."}, "notes": ["A learned potential took the relaxation's first steps, and DFT finished it. No distortion of lower symmetry was looked for, except any that an order of spins or orbitals brings, so the crystal may be unstable against one.", "The values with spin–orbit coupling rest on a further run, with no atom moved. All the others leave it out. In our tests on six compounds, our DFT code and VASP differed by 0.01 eV per atom on average in the coupling's effect on the formation energy.", "The hull is built from a list of measured and predicted phases of these elements, in the same method. Most of those were relaxed by a learned potential and then loosely by DFT, which in a few left the potential's cell as it was.", "In our tests the cohesive energies of 22 transition metals missed by 0.4 eV per atom on average, and a compound carries its elements' errors in proportion.", "Without spin–orbit coupling, which lowers free atoms of Tl, Pb, Bi and Po, the cohesive energy is too high.", "A label such as O1 counts that element's sites, in the structure's order.", "Our list of phases has no other structure of this formula, so none was compared.", "The gap in r²SCAN+rVV10 is typically 20 to 30% too narrow, by our tests."], "values": {"formation_energy_eV_per_atom": -2.7, "energy_above_hull_meV_per_atom": 0, "cohesive_energy_eV_per_atom": 6.31, "band_gap_eV": 2.11, "gap_is_direct": false, "least_direct_gap_eV": 2.76, "density_g_per_cm3": 9.05, "volume_Å3_per_atom": 14.84, "magnetic_order": "none", "formation_energy_with_spin_orbit_eV_per_atom": -2.669, "band_gap_with_spin_orbit_eV": 2.09, "least_direct_gap_with_spin_orbit_eV": 2.72, "dimensions_of_bonding": 3, "is_polar": false, "nearest_neighbours_Å": {"Ta–O": 1.87, "Tl–O": 2.62, "Sr–O": 2.73}, "neighbours": {"Tl": "5 O at 2.62 to 3.09 Å [2 more O at 3.20 Å]", "Sr": "12 O at 2.73 to 2.81 Å [SrO₁₂ cuboctahedron]", "Ta": "6 O at 1.87 to 2.09 Å [TaO₆ octahedron, uneven bonds, angles 84 to 98°]", "O1": "2 Ta at 2.09 Å (180° apart) and 4 Sr (2 at 2.80 and 2 at 2.81 Å)", "O2": "1 Ta at 1.87 Å and 5 Tl at 2.62 to 3.09 Å", "O3": "2 Ta at 1.97 and 2.01 Å (168° apart) and 2 Sr at 2.73 and 2.74 Å"}, "shortest_distances_of_other_pairs_Å": {"Sr–Ta": 3.48, "Tl–Tl": 3.49, "Tl–Ta": 3.57, "Sr–Sr": 3.96, "Ta–Ta": 3.96}, "lowest_mixture_of_other_formulas": [{"formula": "Sr2Ta2O7", "space_group": "Cmc2_1", "share_of_atoms": 0.458, "formation_energy_eV_per_atom": -3.378, "structure_is_from": "the Materials Project"}, {"formula": "TlTaO3", "space_group": "C2/c", "share_of_atoms": 0.312, "formation_energy_eV_per_atom": -2.513, "structure_is_from": "the Materials Project"}, {"formula": "Tl5TaO5", "space_group": "Cmc2_1", "share_of_atoms": 0.229, "formation_energy_eV_per_atom": -1.53, "structure_is_by_analogy": true}], "energy_above_that_mixture_meV_per_atom": -16}, "structure": {"cell": {"a": 5.61, "b": 5.592, "c": 11.564, "beta": 100.91}, "sites": [["Tl", "4i", 0.1891, 0, 0.3961], ["Sr", "2a", 0, 0, 0], ["Ta", "4i", 0.4232, 0, 0.8158], ["O", "2b", 0, 0.5, 0], ["O", "4i", 0.3719, 0, 0.6515], ["O", "8j", 0.1858, 0.2509, 0.8339]], "relaxed_in": "r²SCAN+rVV10", "before_relaxation": {"source": "a calculated one from the Alexandria database", "space_group": "C2/m", "cell": {"a": 5.668, "b": 5.65, "c": 12.062, "beta": 100.59}, "sites": [["Tl", "4i", 0.1915, 0, 0.3893], ["Sr", "2a", 0, 0, 0], ["Ta", "4i", 0.4251, 0, 0.8213], ["O", "2b", 0, 0.5, 0], ["O", "4i", 0.374, 0, 0.662], ["O", "8j", 0.1876, 0.2509, 0.8383]]}}, "notes_on_the_results": {"notes": ["Through its 5 O, Tl shares edges with 8 Tl, and corners with 4 Tl (Tl–O–Tl 156 to 158°) and 5 Ta. Through its 12 O, Sr shares faces with 4 Sr and 8 Ta, and corners with 4 Sr. Through its 6 O, Ta shares faces with 4 Sr, and corners with 5 Tl and 5 Ta (Ta–O–Ta 168 to 180°).", "The crystal's strongest bonds, judged by their lengths, formed layers before its relaxation, and now form a three-dimensional network. A bond that joins them, Tl–O, has shortened from 3.26 to 2.94 Å.", "The formation energy is relative to hcp Tl, fcc Sr (ferromagnetic in r²SCAN+rVV10, unlike the real metal; the moments lower that metal by about 8 meV per Sr atom), bcc Ta and O₂ molecules.", "No moments survive from a start with parallel spins.", "The band gap is indirect, from the zone-boundary point k = (0.5, 0.5, −0.5) to Γ. The least direct gap lies at the zone-boundary point k = (0, 0, 0.5). Here k is in the reciprocal axes of the conventional cell."]}, "run_times": {"relaxation_and_ground_state": ["The learned potential PET-MAD, first guess at the structure, which DFT may not use (12 atoms): 12 s on 4 vCPUs (Intel Xeon).", "Our DFT code, r²SCAN+rVV10 single point, 2 runs (12 atoms, 48 k-points): 6 s and 7 s (spin-polarised) on 4 vCPUs.", "Our DFT code, r²SCAN+rVV10 relaxation, 2 runs (12 atoms): 7 s (48 k-points, 9 steps) and 12 s (256 k-points, 2 steps) on 16 vCPUs.", "Our DFT code, r²SCAN+rVV10 single point with band energies (12 atoms, 48 k-points, bands at 103 k-points): 10 s on 16 vCPUs (Intel Xeon).", "Our DFT code, r²SCAN+rVV10 single point with band energies (12 atoms, 48 k-points, bands at 28 k-points): 10 s on 4 vCPUs (AMD EPYC).", "Our DFT code, r²SCAN+rVV10+SOC single point with band energies (12 atoms, 48 k-points, bands at 10 k-points): 4 s on 16 vCPUs (AMD EPYC).", "Together these used 11 vCPU-minutes."]}}